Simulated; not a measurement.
{"property": "hyperfine couplings of a paramagnetic defect, as ESR and ENDOR would see them", "host": "β-Si₃N₄", "formula": "Si3N4", "defect": "Zn on a site of Si", "symbol": "Zn_Si", "charge": -1, "spin_S": "1/2", "method": "Every coupling is calculated by DFT, and not measured, in the plane-wave PAW program VASP 6.6.1 (a patched build), with the tensors as in Szász, Hornos, Marsman and Gali (Phys. Rev. B 88, 075202). Each is under its method's name: the screened hybrid HSE06; DD-PBE0, an unscreened hybrid with a share of 1/ε∞ = 0.248 of exact exchange (with ε∞ from r²SCAN in our DFT code); the meta-GGA r²SCAN; or the GGA PBEsol. With less exact exchange a trapped carrier tends to spread further. The cell has 168 sites, on r²SCAN's lattice from our DFT code, with the Γ point alone, a cutoff of 400 eV and the PAW files N, Si_GW and Zn_GW. The starting structure and the spin came from an earlier search over sites, shapes and spins, in r²SCAN and HSE06 in our DFT code. HSE06 relaxed it at that spin, aiming at forces under 0.05 eV/Å. Each method was then made self-consistent at that one structure and spin, from HSE06's orbitals. The contact term includes VASP's perturbative term for the core's polarisation at N, which VASP finds with a GGA's potential in every method. It leaves out the frozen core's polarisation at Si and Zn. The calculation is scalar-relativistic, with no spin–orbit coupling, and so has no g shift and no orbital term. It has no vibrations either. Nuclear spins, moments and abundances are from EasySpin's table, after Stone (IAEA INDC(NDS)-0658 and 0650). For Zn the quadrupole moment is from Stone's later table (INDC(NDS)-0833).", "lab_check": "For nuclei other than transition-metal guests' own, the method passed its check against 73 measured couplings of 45 centres: HSE06's median error in a coupling's size was 7%, with 65 within 30%. DD-PBE0's was 7%, r²SCAN's 10% and PBEsol's 19%. HSE06's median error in 16 measured quadrupole couplings' sizes was 8%, and 58 of 71 centres had the point group of their source's model. Signs weren't checked, and many of the measured values were read from abstracts or from others' tables. Another 8 measured centres have no finished calculation.", "known_error": "In tests in HSE06 on a few centres, the largest coupling of the atom with the most spin changed by up to 7% in a cell twice as large (5 centres, in SiC, AlN, Si₃N₄ and HfO₂), by up to 3% with a higher cutoff and finer grids (9 centres), and by under 1% when relaxed further (10). In the first two of those tests, weaker couplings changed by up to 11% and 6%. All of those were at the Γ point. For five more centres in smaller cells of InGaZnO₄, In₂O₃ and ZnO, three of them at a mean-value point, the higher cutoff and finer grids changed none by over 4%. In narrower gaps the spin reaches further, and the errors are larger: for Se⁺ in Si, in PBEsol, 512 sites on a mesh changed the nearest Si's coupling by about 20%, and a weaker one by over a factor of two. Each PAW file was tested on a few small radicals or free ions, against all-electron X2C in PySCF in the same functional, with the coupling's operator by our own code. Each isotope below has VASP's error in a for the worst test with s-like spin, and for the worst with pure p or d spin, whose a comes from polarisation alone, where there was such a test. Those errors are percentages of the all-electron HSE06 value, and a positive one lies on the side away from zero. With p or d spin, much of r²SCAN's and PBEsol's difference from HSE06 in a is this error in the core's treatment, so b and the atoms' spins compare the functionals more fairly. The field gradients weren't tested in that way. Quadrupole couplings of B, Zn, Ga, Ge and In may be somewhat off. Searching 47 defects again, with three times the random moves, found a state that was over 0.1 eV lower at 5 of their 154 stable charges (3%), all in oxides.", "definitions": "Couplings are for H = S·A·I, with the state's whole spin S, and include the sign of the isotope's magnetic moment. The isotropic part a is the contact term. The axial part b is half of the dipolar principal value of largest size, so an axial tensor has a + 2b along its axis and a − b across it. At g = 2, 28.0 MHz splits a line by 1 mT. Vzz is the electric field gradient's principal value of largest size, and η is |Vxx − Vyy|/|Vzz|. In the methods other than HSE06, b and Vzz are from the principal values whose axes lie nearest to HSE06's. An atom's spin is the net spin, in electrons, of all the space that is nearer to it than to any other atom, so a vacancy's is shared among its neighbours. The parts by angular momentum are those within its PAW sphere, which misses much of a diffuse orbital and can take in some of a neighbour's. Places are in Å from the defect's middle. They and the axes are in the Cartesian frame of the primitive cell below. A small v is a vacancy.", "structure_in_HSE06": {"in_words": "One Zn lies on a 4-fold site of Si, with 4 N at 1.91 to 1.99 Å.", "atoms_as_element_x_y_z_spin": ["Zn 0.00 0.00 0.00 0.01", "N -0.82 0.54 1.63 0.01", "N -0.82 0.54 -1.63 0.01", "N 0.33 -1.89 0.00 0.00", "N 1.85 0.73 0.00 0.74"]}, "spin_on_all_atoms_by_element": {"HSE06": {"N": 0.98, "Si": 0.01, "Zn": 0.01}, "DD-PBE0": {"N": 0.98, "Si": 0.01, "Zn": 0.01}, "r²SCAN": {"N": 0.98, "Si": 0.01, "Zn": 0.01}, "PBEsol": {"N": 0.96, "Si": 0.02, "Zn": 0.02}}, "isotopes": {"⁶⁷Zn": {"I": "5/2", "γ/2π_MHz/T": 2.669, "Q_barn": 0.122, "natural_abundance_percent": 4.1, "tests_on_radicals": {"with s-like spin": {"all_electron_a_in_HSE06_MHz": 577, "VASP's_error_percent": {"HSE06": -2, "r²SCAN": -1, "PBEsol": 0}}, "VASP's_error_in_b_in_HSE06_percent": 3}}, "¹⁴N": {"I": "1", "γ/2π_MHz/T": 3.078, "Q_barn": 0.02044, "natural_abundance_percent": 99.632, "tests_on_radicals": {"with s-like spin": {"all_electron_a_in_HSE06_MHz": 127, "VASP's_error_percent": {"HSE06": 2, "r²SCAN": 13, "PBEsol": 5}}, "with pure p spin": {"all_electron_a_in_HSE06_MHz": 26.2, "VASP's_error_percent": {"HSE06": 6, "r²SCAN": 67, "PBEsol": 22}}, "VASP's_error_in_b_in_HSE06_percent": 3}}, "²⁹Si": {"I": "1/2", "γ/2π_MHz/T": -8.465, "natural_abundance_percent": 4.6832, "tests_on_radicals": {"with s-like spin": {"all_electron_a_in_HSE06_MHz": -416, "VASP's_error_percent": {"HSE06": 1, "r²SCAN": -5, "PBEsol": 2}}, "with pure p spin": {"all_electron_a_in_HSE06_MHz": -145, "VASP's_error_percent": {"HSE06": 3, "r²SCAN": -15, "PBEsol": 8}}, "VASP's_error_in_b_in_HSE06_percent": -1}}}, "about_the_shells": "No symmetry was imposed on the runs. The approximate point group has those of the crystal's operations that keep the nearby atoms within 0.07 Å (0.2 Å in a flexible network, if its bonds match), and the main spins and their couplings within 15%, in HSE06 or on a mesh if one was run. Spins and tensors are averaged over it, since the supercell and its k-point often have less symmetry than the defect. Where they split like nuclei by more than that, the group found is too low. A shell is the nuclei of one element that lie about as far from the defect's middle and whose principal values match within about 5% of the largest, by symmetry or by chance. Its values are their mean, and its place, neighbours and axis are those of one of them. Only the defect's own atoms, those with the most spin and the most strongly coupled are given, and none that lies nearly as close to the defect's image in the next cell. The values are for one frozen structure, whose spin can be gathered on fewer atoms than ESR finds. A real centre that hops or tunnels between like distortions shows their average, and one on another of the host's sites may differ.", "approximate_point_group": "Cs", "shells": [{"nucleus": "⁶⁷Zn", "count": 1, "role": "the defect's own", "place_Å": "0.00 0.00 0.00", "from_the_nearest_atom_with_the_most_spin_Å": 1.99, "neighbours": "4 N at 1.91 to 1.99 Å", "spin_on_each_atom": {"HSE06": 0.007, "DD-PBE0": 0.008, "r²SCAN": 0.015, "PBEsol": 0.018}, "spin_in_its_sphere_in_HSE06": {"s": -0.003, "p": -0.007, "d": 0.017}, "isotropic_a_MHz": {"HSE06": -12.8, "DD-PBE0": -12.7, "r²SCAN": -13.4, "PBEsol": -10.2}, "axial_b_MHz": {"HSE06": -1.83, "DD-PBE0": -1.84, "r²SCAN": -2.62, "PBEsol": -2.72}, "principal_values_in_HSE06_MHz": [-16.5, -11.2, -10.8], "axis_of_b_in_HSE06": "0.00 1.00 0.00", "quadrupole_coupling_eQVzz/h_MHz": {"HSE06": 13.1, "DD-PBE0": 13.1, "r²SCAN": 12.1, "PBEsol": 10.1}, "η_in_HSE06": 0.09}, {"nucleus": "¹⁴N", "count": 1, "role": "the one with the most spin in HSE06", "place_Å": "1.85 0.73 0.00", "neighbours": "2 Si at 1.74 Å and 1 Zn at 1.99 Å", "spin_on_each_atom": {"HSE06": 0.742, "DD-PBE0": 0.744, "r²SCAN": 0.685, "PBEsol": 0.555}, "spin_in_its_sphere_in_HSE06": {"s": 0.019, "p": 0.492}, "isotropic_a_MHz": {"HSE06": 26.5, "DD-PBE0": 26.0, "r²SCAN": 46.3, "PBEsol": 15.7}, "core's_part_of_a_in_HSE06_MHz": -35.9, "axial_b_MHz": {"HSE06": 36.2, "DD-PBE0": 36.3, "r²SCAN": 34.1, "PBEsol": 27.0}, "principal_values_in_HSE06_MHz": [98.9, -9.92, -9.36], "axis_of_b_in_HSE06": "0.00 0.00 1.00", "quadrupole_coupling_eQVzz/h_MHz": {"HSE06": 4.54, "DD-PBE0": 4.56, "r²SCAN": 4.04, "PBEsol": 2.96}, "η_in_HSE06": 0.56}, {"nucleus": "²⁹Si", "count": 2, "place_Å": "1.92 2.47 0.00", "from_the_nearest_atom_with_the_most_spin_Å": 1.74, "neighbours": "4 N at 1.72 to 1.74 Å", "spin_on_each_atom": {"HSE06": 0.005, "DD-PBE0": 0.005, "r²SCAN": 0.002, "PBEsol": 0.006}, "spin_in_its_sphere_in_HSE06": {"s": -0.003, "p": -0.006, "d": 0.007}, "isotropic_a_MHz": {"HSE06": 28.7, "DD-PBE0": 28.6, "r²SCAN": 27.8, "PBEsol": 20.1}, "axial_b_MHz": {"HSE06": 0.34, "DD-PBE0": 0.34, "r²SCAN": 0.33, "PBEsol": 0.42}, "principal_values_in_HSE06_MHz": [29.4, 28.5, 28.3], "axis_of_b_in_HSE06": "0.92 -0.38 0.00"}, {"nucleus": "¹⁴N", "count": 2, "place_Å": "1.69 0.66 2.84", "from_the_nearest_atom_with_the_most_spin_Å": 2.85, "neighbours": "3 Si at 1.73 to 1.77 Å", "spin_on_each_atom": {"HSE06": 0.07, "DD-PBE0": 0.07, "r²SCAN": 0.078, "PBEsol": 0.088}, "spin_in_its_sphere_in_HSE06": {"s": 0.003, "p": 0.052}, "isotropic_a_MHz": {"HSE06": 4.99, "DD-PBE0": 4.93, "r²SCAN": 6.43, "PBEsol": 3.44}, "core's_part_of_a_in_HSE06_MHz": -3.96, "axial_b_MHz": {"HSE06": 4.13, "DD-PBE0": 4.1, "r²SCAN": 4.54, "PBEsol": 4.7}, "principal_values_in_HSE06_MHz": [13.2, 0.86, 0.85], "axis_of_b_in_HSE06": "-0.01 -0.01 1.00", "quadrupole_coupling_eQVzz/h_MHz": {"HSE06": -1.65, "DD-PBE0": -1.66, "r²SCAN": -1.58, "PBEsol": -1.41}, "η_in_HSE06": 0.09}, {"nucleus": "²⁹Si", "count": 2, "place_Å": "0.06 -0.02 2.91", "from_the_nearest_atom_with_the_most_spin_Å": 3.5, "neighbours": "4 N at 1.65 to 1.77 Å", "spin_on_each_atom": {"HSE06": 0.0, "DD-PBE0": 0.001, "r²SCAN": 0.001, "PBEsol": 0.002}, "spin_in_its_sphere_in_HSE06": {"p": -0.001, "d": 0.001}, "isotropic_a_MHz": {"HSE06": 3.73, "DD-PBE0": 3.71, "r²SCAN": 4.29, "PBEsol": 3.52}, "axial_b_MHz": {"HSE06": -0.39, "DD-PBE0": -0.4, "r²SCAN": -0.38, "PBEsol": -0.33}, "principal_values_in_HSE06_MHz": [4.19, 4.06, 2.95], "axis_of_b_in_HSE06": "-0.64 -0.13 0.76"}, {"nucleus": "²⁹Si", "count": 2, "place_Å": "3.08 -0.38 2.89", "from_the_nearest_atom_with_the_most_spin_Å": 3.33, "neighbours": "4 N at 1.73 to 1.74 Å", "spin_on_each_atom": {"HSE06": -0.001, "DD-PBE0": -0.001, "r²SCAN": 0.0, "PBEsol": 0.001}, "spin_in_its_sphere_in_HSE06": {"p": -0.001}, "isotropic_a_MHz": {"HSE06": 2.97, "DD-PBE0": 2.93, "r²SCAN": 3.46, "PBEsol": 3.37}, "axial_b_MHz": {"HSE06": -0.48, "DD-PBE0": -0.48, "r²SCAN": -0.47, "PBEsol": -0.4}, "principal_values_in_HSE06_MHz": [3.5, 3.4, 2.01], "axis_of_b_in_HSE06": "0.45 -0.26 0.85"}, {"nucleus": "¹⁴N", "count": 2, "place_Å": "2.72 2.92 1.46", "from_the_nearest_atom_with_the_most_spin_Å": 2.77, "neighbours": "3 Si at 1.72 to 1.74 Å", "spin_on_each_atom": {"HSE06": 0.018, "DD-PBE0": 0.018, "r²SCAN": 0.019, "PBEsol": 0.021}, "spin_in_its_sphere_in_HSE06": {"s": 0.001, "p": 0.013}, "isotropic_a_MHz": {"HSE06": 0.99, "DD-PBE0": 1.02, "r²SCAN": 1.19, "PBEsol": 0.4}, "core's_part_of_a_in_HSE06_MHz": -1.03, "axial_b_MHz": {"HSE06": 1.24, "DD-PBE0": 1.23, "r²SCAN": 1.31, "PBEsol": 1.3}, "principal_values_in_HSE06_MHz": [3.47, -0.25, -0.24], "axis_of_b_in_HSE06": "0.03 0.82 0.57", "quadrupole_coupling_eQVzz/h_MHz": {"HSE06": -2.32, "DD-PBE0": -2.33, "r²SCAN": -2.23, "PBEsol": -2.13}, "η_in_HSE06": 0.11}, {"nucleus": "²⁹Si", "count": 2, "place_Å": "1.89 2.39 2.90", "from_the_nearest_atom_with_the_most_spin_Å": 3.34, "neighbours": "4 N at 1.73 to 1.74 Å", "spin_on_each_atom": {"HSE06": 0.0, "DD-PBE0": 0.0, "r²SCAN": 0.0, "PBEsol": 0.001}, "spin_in_its_sphere_in_HSE06": {"d": 0.001}, "isotropic_a_MHz": {"HSE06": 2.7, "DD-PBE0": 2.66, "r²SCAN": 3.18, "PBEsol": 3.0}, "axial_b_MHz": {"HSE06": -0.59, "DD-PBE0": -0.59, "r²SCAN": -0.59, "PBEsol": -0.5}, "principal_values_in_HSE06_MHz": [3.36, 3.22, 1.53], "axis_of_b_in_HSE06": "-0.06 0.58 0.81"}], "agreement_between_methods": {"about": "Each is against HSE06. The overlap is 1 − Σ|s − s′|/Σ(|s| + |s′|) over all atoms, and is 1 where their spins are the same. The counts and the mean are over the shells above that have a principal value of 5 MHz or more in HSE06, and the mean is of the changes' sizes, in the principal value whose axis lies nearest to that of HSE06's largest. DD-PBE0 has nearly HSE06's share of exact exchange in this host, so their agreement is little test.", "DD-PBE0": {"overlap_of_the_atoms'_spins": 1.0, "shells_with_the_same_sign_of_a": "4 of 4", "same_strongest_shell": true, "mean_change_in_the_largest_principal_value_percent": 0}, "r²SCAN": {"overlap_of_the_atoms'_spins": 0.94, "shells_with_the_same_sign_of_a": "4 of 4", "same_strongest_shell": true, "mean_change_in_the_largest_principal_value_percent": 12}, "PBEsol": {"overlap_of_the_atoms'_spins": 0.81, "shells_with_the_same_sign_of_a": "4 of 4", "same_strongest_shell": true, "mean_change_in_the_largest_principal_value_percent": 17}}, "host_crystal": {"space_group": "P6_3/m", "primitive_cell_Å": ["0.0000 0.0000 -2.9061", "3.8027 -6.5865 0.0000", "-7.6055 0.0000 0.0000"], "supercell_matrix": [[0, 2, 1], [0, 1, -1], [-4, -1, 0]], "nearest_image_Å": 13.2}, "run_times": ["a rough start in PBEsol or PBEsol+U, an HSE06 relaxation, and the couplings in HSE06 and then in the three other methods, in VASP (168 atoms): 2,683 s on 16 vCPUs (Intel Xeon)."]}